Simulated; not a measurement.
{"fragment": "I", "formula": "I", "covered_by": "cod*, 2 in the cell, or 1.3 a nm²", "abbreviations": {"cod": "1,5-cyclooctadiene, C8H12"}, "face": "Ru(0001)", "about": "Part of a network of reactions for the thermal atomic layer deposition of Ru on itself. The slab was cut from the crystal at rev-vdW-DF2's lattice (a = 2.711, c = 4.276 Å), and is 6.4 Å thick, with its lowest 50% of atoms held. In rev-vdW-DF2's tests of this slab with Cl, CO and an adatom, a finer k-mesh than the energies' moved an energy of adsorption by up to 0.01 eV (0.5%), a wider cell (where the site was the same) by 0.01 eV (0.6%), and more held layers by 0.07 eV (3.3%), where the percentages are of those energies' mean size.", "method": "Plane-wave PAW DFT in our DFT code. rev-vdW-DF2 made the structures and vibrations, from starts that learned potentials proposed, and r²SCAN+rVV10, optB88-vdW and RPBE are single points on those structures. optB88-vdW is close kin to rev-vdW-DF2, so their agreement shows little. RPBE has no dispersion, so it binds large fragments too weakly, to the slab and to each other. A star marks what is adsorbed. Energies are electronic, with no zero-point energy unless they say so. PET-MAD ran with D3 dispersion. The slab is Ru100, with its lowest 50 atoms held, in a cell of 1.59 nm² by 25 Å, with a dipole correction. Its k-mesh is 2×2 shifted for structures and 3×3 shifted for energies, which are extrapolated from a Gaussian smearing of 0.2 eV. Each energy had a search for lower electronic states. rev-vdW-DF2's also tested for a magnet, and the other methods have spin only where it found one. In a bond or a structure the slab's atoms are marked (s) and the layer's (l), and z is from the slab's highest atom under the layer alone. Atoms count as bonded within 1.22 times the sum of their covalent radii plus 0.1 Å, and hollows of different stacking aren't told apart. Wavenumbers are with the slab held still, so by the reduced mass the stretch of a bond to one of its atoms is too low, by up to about half where that atom is much the lighter. The layer is held still too, so the stretch of a heavy atom's bond to one of its light atoms can be several times too low. The layer's copies are spectators, and whatever the equation names is added to them. Every structure has that same count, which stay whole on the slab but are arranged anew, and its energy is taken against the layer alone, as its own search arranged it, which needn't be the lowest way. What is added can squeeze the spectators into the rest of a small cell, which can cost more than on a wide face at this coverage. Only a metal atom that is added, bare or in a complex, may bond to spectators, and not if one of its ligands is their like. Any other bond to one counts as another species, and so as another step. Whether such a layer would form, or last at a process's temperature, isn't tested here.", "the_layer_alone_in_rev-vdW-DF2": {"copies_by_their_bonds": {"C to 2 Ru (×4); H to 1 Ru (×4)": 1, "C to 1 Ru (×4); H to 1 Ru (×2)": 1}}, "known_errors": ["Against 9 binding energies of H, O and small molecules on Ru, Rh and Ir, derived from measurements, the mean absolute error was 0.33 eV (29% of the mean size) in rev-vdW-DF2, 0.49 (43%) in r²SCAN+rVV10, 0.33 (29%) in optB88-vdW and 0.29 (25%) in RPBE. In rev-vdW-DF2, all of them were too strong. RPBE's error is mostly that of NH₃ and two alkanes, which it binds too weakly or not at all. In rev-vdW-DF2, 7 differences between them of over 0.2 eV (0.61 on average) were 25% off, and 100% had the right sign. So rev-vdW-DF2 missed our pass mark (0.2 eV and 25%, with differences under 50% off and 85% right in sign). Trends between faces are barely tested. No measured case had a halogen, a precursor or a large ligand, or was on Mo or a compound.", "That check is of clean faces. Among spectators only two values were checked, water's binding among O on Ru and CO's barrier to burning among O on Rh (with 0.44 of a layer, against the measured 0.5), and the mean absolute error was 0.18 eV (20% of the mean size) in rev-vdW-DF2, 0.33 (37%) in r²SCAN+rVV10, 0.18 (21%) in optB88-vdW and 0.27 (30%) in RPBE. These are too few for a pass.", "A lower arrangement may exist. A fragment that is no step's reactant has seldom had such a start.", "Of 161 random states and tops on covered faces, a search twice as long from another seed found one lower by over 0.1 eV for 29 (18%), by 1.12 eV at most, and only a higher one for 25. It found one for 1 of the 2 that had none.", "In 14 random cases with no spin in the narrower cells, VASP's r²SCAN+rVV10 gave the saddles' heights over their two ends within 0.008 eV of this program's on average (1.0% of their mean size), and 0.04 eV at worst."], "search": "The learned potential PET-MAD relaxed 73 starts, and then 32 changes to the lowest. Another learned potential relaxed the lowest again. DFT relaxed 4 of the proposed structures.", "reaction": "I(g) → I*", "its_energy_eV": {"covered": {"rev-vdW-DF2": -3.64, "r²SCAN+rVV10": -3.84, "optB88-vdW": -3.59, "RPBE": -2.85, "range": "0.99 eV, 28% of their mean size (0.25 eV without RPBE)", "signs": "agree"}, "clean": {"rev-vdW-DF2": -3.7, "r²SCAN+rVV10": -3.9, "optB88-vdW": -3.61, "RPBE": -2.98}}, "rise_from_the_clean_face_eV": {"rev-vdW-DF2": 0.06, "r²SCAN+rVV10": 0.07, "optB88-vdW": 0.02, "RPBE": 0.13, "range": "0.11 eV, of values near zero (0.05 eV without RPBE)", "signs": "too near zero to tell"}, "in_rev-vdW-DF2": {"bonded": "I to 3 Ru", "bonded_on_the_clean_face": "I to 3 Ru", "bonds_to_the_slab_Å": {"I1–Ru(s)": [2.73, 2.75, 2.81]}, "bader_charge_e": -0.23, "work_function_eV": {"the_layer_alone": 3.68, "with_it": 3.64}, "wavenumbers_cm-1": "63 70 121", "to_the_nearest_spectators_Å": ["I1–H(l) 3.09", "I1–H(l) 3.09"], "structure_Å": "I1 0.00 0.00 1.78; Ru(s) 1.39 0.87 -0.50; Ru(s) -1.32 0.81 -0.48; Ru(s) 0.06 -1.53 -0.48; H(l) -0.20 3.06 1.41; H(l) 2.74 1.43 1.96"}, "notes": ["Some of the clean face's values are from a cell of another width."], "run_times": ["a search for a fragment's layers with the learned potential PET-MAD (260 atoms): 7,534 s on 16 vCPUs (AMD EPYC).", "anneals by molecular dynamics, and relaxations with a learned potential, and not DFT (140 atoms): 61 s on one shared H100.", "relaxations with a learned potential, and not DFT, 2 runs (140 to 141 atoms): 1 to 2 s each on one shared H100.", "rev-vdW-DF2 relaxation of a slab in our DFT code, 9 runs (140 to 141 atoms): 224 to 499 s each on 16 vCPUs (AMD EPYC).", "rev-vdW-DF2 single point on a slab in our DFT code, with a search for lower electronic states, 3 runs (140 to 141 atoms): 154 to 2,026 s each on 16 vCPUs (AMD EPYC, Intel Xeon).", "a search for a fragment's poses with the learned potential PET-MAD (101 atoms): 86 s on 16 vCPUs (Intel Xeon).", "a search for a fragment's poses among spectators with the learned potential PET-MAD (141 atoms): 423 s on 16 vCPUs (Intel Xeon).", "r²SCAN+rVV10 single point on a slab in our DFT code, with a search for lower electronic states, 2 runs (140 to 141 atoms): 619 to 682 s each on 16 vCPUs (AMD EPYC, Intel Xeon).", "optB88-vdW single point on a slab in our DFT code, with a search for lower electronic states, 2 runs (140 to 141 atoms): 165 to 212 s each on 16 vCPUs (AMD EPYC, Intel Xeon).", "RPBE single point on a slab in our DFT code, with a search for lower electronic states, 2 runs (140 to 141 atoms): 89 to 106 s each on 16 vCPUs (AMD EPYC).", "rev-vdW-DF2 force constants of an adsorbate by finite differences in our DFT code (141 atoms): 264 s on 16 vCPUs (Intel Xeon)."]}